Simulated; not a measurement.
{"material": "amorphous SiO₂/largely crystalline HfO₂ with an oxide layer of 75% Ge and 25% B", "family": "dipole layers between amorphous silica and largely crystalline hafnia", "design": {"dopant": "Ge", "codopant": "B", "share": 25}, "added_cations_1e14_per_cm2": {"B": 1.81, "Ge": 5.44}, "method": "Learned potentials made this structure. NEP89 quenched the two films, and PET-MAD relaxed them, and then, with every mass set to 25 u, melted the middle of the stack at 5000 K, held it at 3200 K for 4.5 ps, cooled it to 1400 K in 9 ps and then to 100 K, and relaxed it. r²SCAN at 500 eV (PAW, Γ point, dipole correction) then relaxed it for up to 12 steps, towards 0.12 eV/Å. Atoms tagged 0 stayed where the potentials put them, and those tagged 2 moved as one body. The undoped stacks' and crystalline oxides' values were calculated beforehand in the DFT code, with the same PAW files. A threshold shift is the vacuum step of a blank, which is the same stack with a layer of HfO₂, less this stack's.", "check_against_measurements": "This method missed its check: for six elements, differences between mean shifts were 0.32 V off, where 0.25 was allowed and predicting no change gives 0.44. That supports a large change's direction, and not its size. The other quantities are unchecked. No measured shift was compared for B. No measured shift was compared for Ge.", "limits": "There is no silicon channel, gate metal or fixed charge, and the layer was put at the interface by hand. The potentials have no explicit long-range electrostatics. PET-MAD's energies favour large dipoles more than r²SCAN's do, so it probably exaggerates differences between layers. The slab's free faces can set its gap. The melt's height is fixed by an assumed volume for each oxide, which the added thickness mostly repeats.", "note": "This is one small glass. Its step scatters from glass to glass by 0.6 to 1.2 V, depending on the layer, so only the mean of many is a prediction. A state's shares are as the DFT code divides it among the atoms, and another division would give other shares.", "zero_of_the_shifts": "The blank only adds HfO₂ to HfO₂, which should shift nothing, yet its vacuum step lies 0.26 ± 0.05 V from that of the stack with no layer, for an unknown cause. So the zero of these shifts is unsure by about that much, and those from the blank were mostly more negative than the measured ones. This layer's mean shift is negative from the blank and positive from the stack with no layer, so the calculation doesn't show which way it moves a threshold.", "threshold_shift_of_all_cells_V": {"mean": -0.161, "standard_error": 0.087, "cells": 124, "mean_from_the_stack_with_no_layer": 0.099}, "r2SCAN": {"vacuum_step_hafnia_less_silica_eV": -2.603, "slab_gap_eV": 3.816, "highest_filled_state_shares": {"Si": 0.03, "O": 0.96, "Hf": 0.01, "Ge": 0.0, "B": 0.0}, "lowest_empty_state_shares": {"Si": 0.0, "O": 0.39, "Hf": 0.61, "Ge": 0.0, "B": 0.0}, "threshold_shift_V": 1.184, "largest_force_left_eV_per_angstrom": 0.106, "dopants": {"B": {"effective_coordination_number": 2.95, "oxygen_bond_angstrom": 1.37, "share_of_its_oxygens_on_Si": 0.17, "share_of_its_oxygens_on_Hf": 0.33}, "Ge": {"effective_coordination_number": 4.06, "oxygen_bond_angstrom": 1.763, "share_of_its_oxygens_on_Si": 0.33, "share_of_its_oxygens_on_Hf": 0.43}}, "Si_O_Si_bridges": 41, "oxygens_on_one_Si": 14, "O_O_bonds": 0}, "structure_from_the_learned_potentials": {"cell_angstrom": [10.5, 10.5, 29.0], "elements": "Si O O Si Si Si Si O O Si Si O Si O O O O O O Si O O Si O O O O Si O Si O Si O O O O O O Si O O O Si O Si O Si Si O Si O Si Si O O Si O O O O O O O Si O Si O O O O O O O O O Hf Hf Hf O O O Hf O Hf O Hf O Hf Hf Hf O O O Hf O O Hf Hf O O Hf Hf O O O Hf O O Hf O O Hf O O O O O Hf Hf O O Hf O O Hf O O Hf Hf O O O O O O O O O O O Hf O O O Ge O B O Ge Ge O O O Ge O O O O Ge Ge O O O B O O O", "tags": "00011000001101010111011001100101111101110100111110001101111001001010101012121222221222212211211211212121112211121121212211221222211121121121112211111111111111111111111", "positions_angstrom": [[0.76, 0.581, 5.989], [4.452, 4.374, 8.155], [8.65, 3.185, 6.878], [3.887, 3.328, 12.277], [9.619, 3.895, 10.605], [4.683, 7.5, 6.688], [5.706, 1.906, 6.081], [0.191, 9.733, 6.695], [2.17, 0.05, 5.336], [8.631, 1.666, 6.289], [6.382, 7.074, 10.665], [5.405, 3.015, 12.781], [9.533, 9.768, 7.838], [0.317, 4.073, 13.858], [4.379, 6.017, 6.075], [0.661, 3.674, 11.203], [1.183, 1.844, 6.914], [1.69, 0.197, 10.872], [8.61, 2.629, 10.703], [8.277, 1.433, 11.744], [5.341, 3.475, 5.816], [5.679, 10.081, 9.338], [7.972, 8.256, 15.033], [3.704, 10.429, 7.591], [3.813, 7.754, 8.044], [6.917, 0.65, 11.363], [9.338, 5.038, 11.766], [9.352, 4.511, 7.482], [2.787, 3.875, 6.178], [0.35, 4.788, 12.422], [4.206, 8.718, 5.698], [1.269, 5.061, 19.144], [10.184, 9.908, 9.334], [2.314, 1.551, 19.665], [7.997, 2.097, 13.21], [6.488, 8.57, 11.289], [7.197, 1.58, 5.538], [4.871, 6.788, 10.226], [3.251, 4.298, 9.295], [6.878, 6.038, 11.781], [8.646, 0.603, 7.531], [3.079, 1.935, 12.223], [1.56, 3.396, 7.125], [2.054, 3.38, 8.67], [3.459, 7.139, 9.549], [3.836, 3.962, 10.774], [1.617, 7.719, 12.022], [3.175, 0.761, 11.13], [2.619, 7.922, 10.718], [7.62, 7.162, 7.837], [9.89, 1.242, 5.295], [4.726, 0.668, 8.621], [5.859, 10.009, 10.958], [7.214, 0.31, 18.323], [8.622, 8.436, 7.834], [0.184, 10.062, 10.88], [7.3, 6.845, 9.371], [3.814, 1.379, 9.746], [3.451, 5.598, 15.356], [9.582, 4.357, 9.078], [0.354, 4.46, 6.846], [0.315, 8.616, 11.623], [4.675, 0.869, 5.361], [4.265, 4.461, 6.53], [9.574, 0.444, 11.7], [3.661, 10.243, 5.966], [2.61, 5.788, 9.326], [8.454, 5.859, 7.253], [1.217, 6.161, 12.282], [5.608, 1.663, 7.698], [0.344, 9.277, 15.963], [6.298, 7.531, 6.95], [1.522, 6.531, 18.521], [6.586, 1.588, 23.702], [8.624, 9.515, 14.229], [5.148, 1.587, 22.176], [6.052, 1.805, 17.486], [10.404, 5.082, 22.172], [6.26, 10.336, 21.89], [9.031, 5.081, 23.64], [3.735, 6.842, 21.697], [10.398, 1.587, 22.174], [2.176, 7.862, 16.349], [5.146, 8.588, 22.182], [3.733, 10.34, 21.694], [7.734, 10.336, 23.274], [8.993, 3.327, 21.689], [0.804, 8.5, 17.984], [7.736, 6.835, 23.275], [7.737, 3.332, 23.272], [1.509, 2.13, 16.345], [0.936, 10.476, 13.906], [3.775, 8.592, 23.654], [0.061, 3.198, 15.633], [10.313, 4.983, 19.885], [8.986, 6.837, 21.69], [3.551, 10.41, 19.566], [8.862, 10.296, 19.567], [1.334, 8.587, 23.702], [2.459, 5.126, 20.269], [2.484, 6.837, 23.279], [8.903, 3.408, 19.477], [6.269, 3.335, 21.881], [9.861, 1.625, 20.053], [10.319, 10.342, 18.202], [3.585, 3.308, 19.601], [1.02, 3.335, 21.881], [6.592, 5.083, 23.702], [0.92, 1.628, 18.153], [4.785, 8.661, 19.807], [2.344, 10.335, 17.695], [2.485, 3.335, 23.276], [4.704, 6.04, 13.381], [2.272, 8.675, 19.508], [1.013, 6.837, 21.888], [7.69, 5.116, 16.97], [1.011, 10.338, 21.888], [8.459, 7.044, 19.638], [2.481, 10.338, 23.278], [9.027, 8.587, 23.645], [9.449, 1.515, 15.408], [3.362, 6.945, 19.654], [3.776, 1.587, 23.651], [3.742, 3.333, 21.693], [6.213, 4.976, 18.414], [6.261, 6.838, 21.891], [1.34, 5.084, 23.702], [10.398, 8.588, 22.174], [5.153, 5.084, 22.178], [4.605, 0.177, 17.531], [7.767, 5.122, 19.815], [10.064, 8.543, 19.988], [8.983, 10.338, 21.688], [4.971, 4.978, 20.083], [4.828, 1.544, 20.001], [6.587, 8.586, 23.705], [1.779, 3.682, 18.475], [7.152, 3.008, 18.64], [1.334, 1.59, 23.703], [9.83, 2.846, 17.791], [6.239, 8.846, 17.984], [4.12, 6.099, 17.967], [3.78, 5.086, 23.647], [9.027, 1.582, 23.647], [6.676, 2.939, 13.992], [7.536, 8.783, 16.492], [3.773, 5.319, 14.057], [6.668, 6.954, 18.519], [1.863, 9.221, 14.852], [9.114, 6.023, 16.565], [6.753, 7.595, 14.195], [7.096, 4.637, 14.27], [9.535, 7.204, 17.887], [9.952, 10.475, 14.849], [6.332, 2.23, 15.574], [10.495, 5.014, 16.497], [4.365, 10.217, 11.601], [7.524, 8.8, 19.772], [3.696, 6.941, 16.449], [6.45, 6.049, 13.453], [9.062, 7.041, 15.157], [3.281, 10.16, 15.481], [2.28, 8.19, 13.465], [3.397, 10.378, 16.795], [4.906, 8.16, 16.61], [3.185, 4.247, 13.434], [4.763, 3.344, 17.929]]}, "structure_after_r2SCAN": {"cell_angstrom": [10.5, 10.5, 29.0], "elements": "Si O O Si Si Si Si O O Si Si O Si O O O O O O Si O O Si O O O O Si O Si O Si O O O O O O Si O O O Si O Si O Si Si O Si O Si Si O O Si O O O O O O O Si O Si O O O O O O O O O Hf Hf Hf O O O Hf O Hf O Hf O Hf Hf Hf O O O Hf O O Hf Hf O O Hf Hf O O O Hf O O Hf O O Hf O O O O O Hf Hf O O Hf O O Hf O O Hf Hf O O O O O O O O O O O Hf O O O Ge O B O Ge Ge O O O Ge O O O O Ge Ge O O O B O O O", "tags": "00011000001101010111011001100101111101110100111110001101111001001010101012121222221222212211211211212121112211121121212211221222211121121121112211111111111111111111111", "positions_angstrom": [[0.76, 0.581, 5.989], [4.452, 4.374, 8.155], [8.65, 3.185, 6.878], [3.935, 3.312, 12.213], [9.609, 3.858, 10.576], [4.683, 7.5, 6.688], [5.706, 1.906, 6.081], [0.191, 9.733, 6.695], [2.17, 0.05, 5.336], [8.631, 1.666, 6.289], [6.346, 7.036, 10.627], [5.466, 2.98, 12.66], [9.533, 9.768, 7.838], [0.415, 4.144, 13.743], [4.379, 6.017, 6.075], [0.66, 3.643, 11.134], [1.183, 1.844, 6.914], [1.731, 0.18, 10.828], [8.6, 2.593, 10.632], [8.312, 1.403, 11.69], [5.341, 3.475, 5.816], [5.672, 10.073, 9.341], [8.2, 8.258, 14.798], [3.704, 10.429, 7.591], [3.813, 7.754, 8.044], [6.971, 0.574, 11.364], [9.344, 5.016, 11.726], [9.352, 4.511, 7.482], [2.787, 3.875, 6.178], [0.387, 4.81, 12.296], [4.206, 8.718, 5.698], [1.478, 5.155, 18.842], [10.192, 9.916, 9.322], [2.549, 1.625, 19.427], [8.063, 2.11, 13.136], [6.435, 8.514, 11.284], [7.197, 1.58, 5.538], [4.837, 6.726, 10.216], [3.247, 4.301, 9.274], [6.881, 5.957, 11.686], [8.646, 0.603, 7.531], [3.089, 1.944, 12.208], [1.56, 3.396, 7.125], [2.054, 3.38, 8.67], [3.452, 7.121, 9.509], [3.854, 3.965, 10.736], [1.644, 7.728, 11.913], [3.199, 0.762, 11.122], [2.613, 7.973, 10.61], [7.62, 7.162, 7.837], [9.89, 1.242, 5.295], [4.726, 0.668, 8.621], [5.864, 9.978, 10.955], [7.411, 0.364, 18.084], [8.622, 8.436, 7.834], [0.223, 10.068, 10.849], [7.281, 6.841, 9.354], [3.836, 1.391, 9.749], [3.506, 5.606, 15.276], [9.582, 4.357, 9.078], [0.354, 4.46, 6.846], [0.32, 8.617, 11.59], [4.675, 0.869, 5.361], [4.265, 4.461, 6.53], [9.646, 0.474, 11.683], [3.661, 10.243, 5.966], [2.585, 5.781, 9.305], [8.454, 5.859, 7.253], [1.267, 6.162, 12.121], [5.608, 1.663, 7.698], [0.52, 9.315, 15.722], [6.298, 7.531, 6.95], [1.749, 6.638, 18.27], [6.815, 1.68, 23.412], [8.815, 9.52, 13.977], [5.377, 1.679, 21.886], [6.195, 1.858, 17.348], [10.632, 5.174, 21.882], [6.489, 10.428, 21.599], [9.26, 5.173, 23.35], [3.963, 6.934, 21.406], [10.627, 1.678, 21.883], [2.406, 7.981, 16.16], [5.374, 8.68, 21.892], [3.961, 10.432, 21.403], [7.962, 10.427, 22.984], [9.221, 3.419, 21.398], [1.011, 8.589, 17.723], [7.965, 6.926, 22.984], [7.966, 3.424, 22.982], [1.722, 2.182, 16.127], [1.126, 10.541, 13.689], [4.004, 8.684, 23.364], [0.237, 3.219, 15.471], [10.527, 5.088, 19.593], [9.215, 6.929, 21.399], [3.767, 10.48, 19.282], [9.059, 10.375, 19.288], [1.563, 8.679, 23.411], [2.661, 5.215, 19.989], [2.712, 6.929, 22.988], [9.115, 3.508, 19.198], [6.498, 3.427, 21.59], [10.087, 1.712, 19.771], [10.516, 10.417, 17.94], [3.782, 3.418, 19.324], [1.248, 3.426, 21.591], [6.821, 5.175, 23.412], [1.134, 1.677, 17.93], [5.01, 8.738, 19.545], [2.538, 10.441, 17.431], [2.714, 3.426, 22.985], [4.778, 6.131, 13.369], [2.491, 8.786, 19.256], [1.241, 6.928, 21.598], [8.027, 5.136, 16.802], [1.239, 10.43, 21.597], [8.691, 7.109, 19.357], [2.71, 10.43, 22.988], [9.256, 8.679, 23.354], [9.637, 1.52, 15.221], [3.571, 7.043, 19.387], [4.005, 1.679, 23.36], [3.97, 3.425, 21.402], [6.444, 5.053, 18.164], [6.49, 6.93, 21.6], [1.568, 5.176, 23.411], [10.626, 8.679, 21.884], [5.381, 5.176, 21.887], [4.792, 0.211, 17.274], [7.971, 5.203, 19.594], [10.285, 8.628, 19.722], [9.212, 10.429, 21.397], [5.19, 5.067, 19.815], [5.08, 1.634, 19.678], [6.816, 8.678, 23.414], [1.982, 3.746, 18.235], [7.352, 3.075, 18.426], [1.563, 1.682, 23.412], [10.034, 2.897, 17.53], [6.469, 8.894, 17.7], [4.351, 6.206, 17.739], [4.009, 5.178, 23.356], [9.255, 1.673, 23.357], [6.726, 2.947, 13.87], [7.808, 8.807, 16.265], [3.857, 5.341, 13.984], [6.91, 7.012, 18.239], [2.039, 9.288, 14.637], [9.413, 6.076, 16.33], [6.938, 7.594, 14.043], [7.102, 4.639, 14.208], [9.773, 7.298, 17.62], [10.124, 10.505, 14.601], [6.419, 2.225, 15.441], [10.806, 5.08, 16.357], [4.388, 10.232, 11.619], [7.75, 8.857, 19.504], [3.898, 7.022, 16.216], [6.523, 6.055, 13.36], [9.294, 7.04, 14.89], [3.479, 10.22, 15.218], [2.375, 8.166, 13.324], [3.588, 10.453, 16.524], [5.142, 8.213, 16.324], [3.296, 4.267, 13.365], [4.96, 3.475, 17.674]]}, "run_times": ["melt and quench of 2 cells with the learned potential PET-MAD, 64 runs (167 atoms): 2,628 to 5,734 s each on 4 vCPUs (AMD EPYC, Intel Xeon).", "r²SCAN relaxation, 127 runs (167 atoms): 89 to 947 s each on 16 vCPUs (AMD EPYC, Intel Xeon).", "HSE06 single point, 4 runs (167 atoms): 550 to 1,149 s each on 16 vCPUs (AMD EPYC, Intel Xeon)."]}